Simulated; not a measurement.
{"material": "an amorphous solid of 12.2% Sc₂O₃, 22.0% Al₂O₃, 65.8% SiO₂ by moles", "nominal_atomic_percent": {"Al": 11.94, "O": 63.57, "Sc": 6.61, "Si": 17.87}, "how_its_cells_were_made": "The learned potential PET-MAD-S 1.6 cooled 6 melts of about 99 atoms (starting temperature 3700 to 4200 K) at 81 to 93 K/ps, with its pressure corrected to DFT's, to 45% of their starting temperature, and then to 300 K in a few ps. VASP, in r²SCAN+rVV10 without spin, then relaxed each glass's atoms and volume at 0 K. Springs kept the hot anions from pairing. So fast a quench leaves more disorder than a real glass has, and the composition may really crystallise or unmix.", "cell": "Number 5 of 6. One cell's values scatter about the glass's.", "atoms_in_the_cell": {"Al": 11, "O": 63, "Sc": 7, "Si": 18}, "structure": {"method": "A learned potential's quench, last relaxed in r²SCAN+rVV10 by our DFT code.", "cubic_cell_side_angstrom": 10.835, "positions_angstrom": {"Al": [[8.2, 10.24, 3.31], [5.0, 8.76, 5.22], [7.54, 9.16, 10.32], [8.39, 3.11, 5.27], [3.15, 6.49, 8.46], [3.62, 4.58, 6.06], [10.74, 1.07, 4.19], [2.78, 5.32, 3.04], [9.69, 1.76, 7.3], [8.09, 4.53, 2.21], [2.69, 4.03, 10.51]], "O": [[1.94, 10.29, 2.29], [8.89, 1.58, 9.05], [0.49, 2.04, 2.9], [5.2, 2.31, 2.87], [4.24, 3.81, 0.45], [4.28, 7.74, 9.02], [6.51, 7.74, 0.43], [3.9, 8.47, 1.12], [2.92, 3.65, 2.9], [3.05, 5.89, 4.84], [9.59, 10.8, 7.04], [0.83, 7.34, 5.21], [3.05, 1.46, 4.28], [1.12, 3.8, 0.77], [7.81, 8.87, 2.4], [9.98, 5.99, 7.08], [5.84, 5.07, 9.67], [1.85, 1.45, 0.67], [6.71, 1.77, 5.03], [0.51, 2.04, 7.6], [7.2, 0.74, 2.59], [7.57, 8.74, 8.63], [4.4, 5.58, 7.39], [10.03, 1.86, 0.62], [4.2, 0.4, 1.13], [10.65, 10.7, 9.94], [4.03, 6.24, 2.19], [0.09, 8.27, 1.59], [8.32, 7.4, 5.72], [6.5, 0.28, 7.29], [6.17, 2.3, 10.24], [2.35, 10.03, 10.42], [7.94, 6.25, 2.31], [3.04, 1.39, 7.21], [6.85, 4.1, 1.09], [5.1, 8.23, 3.61], [8.25, 2.75, 7.01], [2.22, 3.87, 6.7], [7.76, 3.24, 3.46], [2.51, 7.96, 3.44], [5.97, 10.1, 10.09], [4.96, 10.57, 5.22], [0.44, 8.25, 9.76], [3.31, 8.51, 5.8], [7.2, 5.7, 7.45], [1.35, 10.02, 7.95], [10.42, 8.54, 6.94], [1.19, 5.75, 2.52], [9.77, 1.99, 5.27], [4.53, 3.62, 4.98], [2.93, 5.75, 10.03], [7.56, 10.19, 5.0], [1.73, 6.81, 7.5], [5.74, 3.41, 7.65], [9.78, 4.31, 1.99], [8.48, 4.82, 5.26], [8.25, 10.71, 0.13], [8.85, 7.92, 0.19], [0.87, 10.6, 5.4], [10.71, 6.04, 0.2], [2.4, 3.05, 9.17], [6.03, 8.54, 6.56], [9.92, 10.48, 3.48]], "Sc": [[0.69, 9.15, 3.11], [2.97, 0.25, 5.72], [5.56, 9.18, 8.38], [8.14, 9.0, 6.74], [6.0, 0.64, 0.65], [4.56, 6.94, 0.06], [6.93, 2.01, 8.33]], "Si": [[5.87, 4.95, 8.01], [0.18, 10.08, 6.83], [2.65, 0.06, 0.96], [8.45, 5.95, 6.37], [0.3, 7.06, 6.78], [7.74, 7.57, 1.5], [6.41, 0.3, 5.68], [10.49, 7.63, 0.21], [6.67, 2.05, 3.39], [2.44, 7.4, 5.0], [0.23, 5.06, 1.45], [3.87, 2.74, 3.78], [1.04, 9.76, 9.55], [9.43, 0.82, 10.37], [3.95, 7.84, 2.57], [5.76, 3.8, 10.81], [2.03, 2.6, 7.69], [0.62, 2.23, 1.33]]}}, "density": {"method": "The volume that VASP's r²SCAN+rVV10 gave after the learned potential's quench.", "known_error": "It was 4% from the measured density (root mean square) in 45 oxide glasses and dense films.", "g_per_cm3": 2.77}, "thermal_conductivity": {"method": "Calculated by the harmonic theory of Allen and Feldman, in r²SCAN+rVV10 without spin, by our plane-wave PAW DFT code. That relaxed the cell's atoms again at its volume, to 0.003 eV/Å, and found its force constants by perturbation theory, at 500 eV and Γ. They were interpolated to 4×4×4 wavevectors, with the long-ranged forces of the Born charges. A mode's diffusivity sums its couplings to the others by the heat flux, and we gave that sum's delta function a Gaussian's standard deviation of 1.5 meV, which is four spacings of the lower half of the modes. The modes have Bose–Einstein statistics, and the structure is frozen at every temperature. Anharmonicity, the long free paths of sound waves, any electrons' heat and a film's interfaces are left out.", "known_error": "It usually reads low, and it failed its check on films. For about 55 bulk oxide glasses at room temperature, it gave a median 0.8 of the measured value, and 0.65 to 1.1 for eight in ten. About a quarter of those were measured as diffusivities, which we multiplied by our own heat capacities. For 19 oxide and nitride films the median was 0.8 too, but that range was 0.5 to 1.6, and it predicted the changes between one laboratory's films no better than assuming none. In–Zn and In–Ga–Zn oxides read 0.45 to 0.75, and no oxide of Hf or Zr could be checked. Other temperatures are nearly unchecked, and the cold values can be much lower still, as Si₃N₄'s was at 100 K.", "at_300_k_w_per_m_k": 0.94, "along_x_y_and_z_at_300_k_w_per_m_k": [0.957, 1.01, 0.856], "by_temperature_w_per_m_k": {"100 K": 0.458, "150 K": 0.645, "200 K": 0.776, "250 K": 0.871, "300 K": 0.94, "400 K": 1.03, "500 K": 1.09, "600 K": 1.13}}, "dielectric_response": {"method": "Perturbation theory in r²SCAN+rVV10 by our DFT code, on a shifted 2×2×2 mesh, with the ions' part from the harmonic modes at Γ. One soft mode can dominate that part in a cell.", "known_error": "These weren't themselves checked against measurements. In 356 oxide cells both constants were a median 2% above those of a method in VASP, whose static constant erred by about 25% against measured oxides. That one was 1.6 to 1.8 times too high for five of nine films with much La or Zr, and only 0.4 to 0.6 of the four highest measured constants, those of Nb₂O₅, SrTa₂O₆, LaLuO₃ and a bismuth borate.", "electronic_dielectric_constant": 2.68, "static_dielectric_constant": 6.67, "mean_born_charges_e": {"Al": 2.79, "O": -1.79, "Sc": 3.35, "Si": 3.25}}, "run_times": ["r²SCAN+rVV10 relaxation, perturbation theory with a field and Allen–Feldman sums in our DFT code (99 atoms): 511 s on 16 vCPUs (AMD EPYC)."]}